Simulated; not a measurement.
{"formula": "Ti3SiN2", "space_group": "P6_3/mmc", "property": "Bader charges", "method": {"name": "r²SCAN, with Bader's analysis of the density", "program": "our DFT code", "known_error": "In our tests on over 100 crystals, our DFT code's and VASP's mean charges of an element differed by 0.01 e in the median, and by about 0.3 e at most, in perchlorates, where our DFT code's match a calculation with all the electrons."}, "notes": ["Sites are numbered by element in the order of the structure's list, and are given only where an element's atoms differ by 0.05 e or more.", "A Bader charge is not an oxidation state: in a salt it's usually smaller, and in an alloy it also counts how the atoms share the space.", "Our own script averages the atoms' charges, and gives any maximum of the density on a bond between two like atoms of a non-metal or metalloid to those atoms.", "Electrons between the atoms, as in an electride, count as an atom's unless the density has a maximum there."], "values": {"mean_charges_e": {"Ti": 1.6, "Si": -1.14, "N": -1.83}, "charges_of_unlike_sites_e": {"Ti1": 1.83, "Ti2": 1.48}, "mean_basin_volumes_Å3": {"Ti": 8.7, "Si": 19.6, "N": 11.1}}, "structure": {"cell": {"a": 2.97, "c": 17.755}, "sites": [["Ti", "2a", 0, 0, 0], ["Ti", "4f", "1/3", "2/3", 0.1366], ["Si", "2b", 0, 0, 0.25], ["N", "4f", "1/3", "2/3", 0.569]], "relaxed_in": "r²SCAN", "starting_structure": "a calculated one from the Open Quantum Materials Database"}, "ground_state": {"method": "r²SCAN", "program": "our DFT code", "energy_above_hull_meV_per_atom": 42, "magnetic_order": "none"}, "run_times": {"this_property": ["Our DFT code, r²SCAN single point with Bader charges (12 atoms, 867 k-points): 15 s on 4 vCPUs (AMD EPYC)."]}}